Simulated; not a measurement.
{"title": "Co-reactant's ligand exchange, on α-cristobalite SiO₂(101) with 4.9 single silanols per nm²: first Si₂Cl₆ binds at O–H and loses Cl as HCl; and in this step AcOH replaces the grafted group's Cl with OAc, releasing HCl", "sort": "co-reactant's ligand exchange", "process": "Steps of this sort occur in a co-reactant's half-cycle of atomic layer deposition. These molecules and this surface are one of many combinations that were calculated for comparison, and need not be a working process.", "equation": "O–Si(SiCl₃)Cl₂* + AcOH → O–Si(SiCl₃)Cl(OAc)* + HCl", "notation": "A star marks what is bound to the surface. The atoms before a grafted atom count the surface's hydrogens that its ligands have taken, and it may be bonded to more. SiCl₃ is trichlorosilyl.", "surface": "α-cristobalite SiO₂(101) with 4.9 single silanols per nm², carrying the product of O–H* + Si₂Cl₆ → O–Si(SiCl₃)Cl₂* + HCl. Its Si atom is bonded to one O of the face's own", "molecules": ["Si₂Cl₆, hexachlorodisilane (HCDS)", "AcOH, acetic acid", "HCl, hydrogen chloride"], "series": [{"series": "on α-cristobalite SiO₂(101) with 4.9 single silanols per nm²: first a precursor of Si binds at O–H and loses Cl as HCl; and in this step AcOH replaces the grafted group's Cl with OAc, releasing HCl", "what_changes": "the rest of the precursor", "here": "Si₂Cl₆"}, {"series": "on α-cristobalite SiO₂(101) with 4.9 single silanols per nm²: first Si₂Cl₆ binds at O–H and loses Cl as HCl; and in this step HY replaces the grafted group's Cl with Y, releasing HCl", "what_changes": "the molecule HY", "here": "AcOH"}], "method": {"slab": "The slab was cut from the bulk crystal, with two sheets of tetrahedra. Its lowest layers are held at the bulk's places, and their cut bonds are capped with H. Its top was annealed with the learned potential PET-MAD-S 1.6, and r²SCAN+rVV10 then chose among several forms. The cell has r²SCAN+rVV10's own lattice constants. For this record DFT relaxed all but the 40 held atoms of the slab's 118 (Si₃₄H₁₅O₆₄Cl₅), in a periodic cell of 12.86 by 12.86 Å at 99° (1.63 nm²) that is 27.5 Å high. Any DFT that went into making the slab beforehand, as for its lattice constants, was done in our DFT code, another plane-wave PAW code.", "dft": "Plane-wave PAW DFT in VASP 6.6.1, with a cutoff of 500 eV, the Γ point alone, Gaussian smearing of 0.01 eV and a dipole correction. Each gas is one molecule in a box, at the same cutoff. The PAW datasets are VASP's C_GW_new, Cl_h, H_GW, O_GW_new and Si, whose projectors are applied in real space on slabs. Structures were converged on r²SCAN+rVV10's own forces, to 0.03 eV/Å unless a doubt says otherwise, by our optimiser, in which a learned potential only chooses the next point. Each energy is then a single point from a fresh start, with its total moment held at a whole number. Where a closed shell on a slab had orbitals that polarise easily, or a narrow gap, a start with opposed moments was tried too, and a triplet if that won, if the gap was narrow or, in r²SCAN+rVV10, if one atom had filled and empty levels close together. A molecule with a small gap was tried at other total moments. Other methods began from r²SCAN+rVV10's moments, and on a slab kept an open shell's total. The lowest state is given, and that search can miss a lower one. The values in HSE06-D3(BJ), rev-vdW-DF2 and RPBE are such single points on r²SCAN+rVV10's structures, and not those methods' own minima or saddles. RPBE has no dispersion term, so can put a state that dispersion binds, as it does a large adsorbed molecule, far too high. Short launches in RPBE start each run, seed its spins, and print the charges of r²SCAN+rVV10's orbitals, which they then hold still. Their energies and forces, of which VASP can warn, aren't used.", "search": "Paths were searched with the potential PET-MAD (PET-MAD-S 1.6, learned from r²SCAN without spin), with D3(BJ) added. From 4 choices of reacting atoms it relaxed 288 poses with the bonds half made, tried to climb from 35 of them to saddles, and drove the bonds from 20 other starts, and found 26 paths, repeats included. The choices were of these sorts: at the grafted Si, with the molecule's hydrogen going straight to the Cl; at the grafted Si, with the acid's other oxygen binding. A second learned potential made 185 further searches for saddles and relaxed 200 poses of the adsorbed gas. The path that is given began as the second potential's proposal. 6 of the lowest paths were then tried in DFT. The record gives one that runs downhill from the gas if there is one, and otherwise the lowest, preferring those without side reactions. Each saddle has a negative curvature in DFT, and was followed down on both sides. A lower path, or another reaction altogether, may exist. Any barrier between the gas and the path's start wasn't searched for in DFT.", "clusters": "A value “on a cluster” is the slab's in HSE06-D3(BJ), plus the named method's less HSE06-D3(BJ)'s on C2H8Cl2O3Si2, which is cut from each structure around the reacting atoms, with H on its 4 cut bonds. A gas is its own cluster. Those runs are PySCF's, all-electron and scalar-relativistic (X2C), with density fitting and no counterpoise correction. The functionals are in x2c-TZVPPall with added diffuse functions, and the VV10 and rVV10 terms are evaluated on densities that were converged without them. CCSD(T) is on restricted Hartree–Fock orbitals in x2c-TZVPPall, with a frozen core, and without the empty natural orbitals that MP2 and HSE06 hardly fill. MP2 adds those orbitals and the step to x2c-QZVPPall with diffuse functions, without extrapolating. Whatever the cluster leaves out, such as most of a molecule's binding by dispersion, stays the hybrid's. As a test of the cut, the change from r²SCAN+rVV10 to HSE06-D3(BJ) in the barrier differs by 0.03 eV between cluster and slab, or 4% of that value. In six other cases, ωB97M-V's values on a cluster lay a mean 0.07 eV (6%) from its values on the whole slab in our DFT code, mostly binding more, and 0.19 eV (25%) for one adsorption.", "zero_point_terms": "They are harmonic, from the vibrations of 13 atoms at and around the reacting bonds, with all the others held. Each is for r²SCAN+rVV10's own states, and needn't suit a method whose value is between others. DFT's are from central differences of 0.03 Å, which soften the turning of an X–H, so that a free H₂'s or HF's reads up to about 200i cm⁻¹. "}, "known_errors": ["This sort of step missed our check against measurements. Against 4 measured apparent activation energies, of silanes with silica's OH and of water with Al–CH₃, with zero-point terms added, r²SCAN+rVV10 was off by 0.27 eV on average (31% of their mean size), and too low in 2. On the same structures the error was 0.26 eV (30%) in HSE06-D3(BJ), 0.28 eV (33%) in rev-vdW-DF2, 0.48 eV (56%) in RPBE. Of 5 differences over 0.3 eV between those cases, r²SCAN+rVV10 had the right sign in 3, and was off by 0.45 eV (55%) on average. One reference was measured in supercritical CO₂, and one is our slope through two measured rates. No barrier of a metal precursor, or on a nitride, was checked. As a rough test of energies, one molecule's ligand exchanges in r²SCAN+rVV10 released this share of a whole cycle's measured heat, which includes the film's condensation: 72% for Al₂O₃. These checks, and any counts of repeated searches, are from calculations in our DFT code, another code. On our DFT code's structures for 81 cases, VASP's barriers and energies differed from that code's by a mean 0.016 eV in r²SCAN+rVV10 (1.4% of their mean size), by 0.009 eV or less in HSE06-D3(BJ) and RPBE (under 1%), and by 0.031 eV in rev-vdW-DF2 (3%). In the 38 quickest of 64 cases that were repeated whole, r²SCAN+rVV10's values differed by a median 0.013 eV (1%). But three of those searches ended with another path or site, and had values up to fourfold, or 1.5 eV, apart.", "In 97 random steps of this kind, searched with one potential, a second search with twice the tries found a path more than 0.1 eV lower, or one with no barrier, in 16, where barriers averaged 0.9 eV. Three slower ones hadn't ended, and neither search can find a mechanism that wasn't among its routes.", "In our DFT code, a finer k-mesh moved barriers and reaction energies by under 0.01 eV on average (under 1%), and by 0.17 eV at most.", "Energies are electronic ones, extrapolated to no smearing, with no zero-point, thermal or entropy terms and no spin–orbit coupling. They hold for this slab and coverage, and the slab's size wasn't varied for this case."], "reacting_bonds": {"site_and_mechanism": "at the grafted Si, with the acid's other oxygen binding", "bonds_to_form": ["H126–Cl117", "Si112–O121"], "bonds_to_break": ["O122–H126", "Si112–Cl117"]}, "outcome": "One saddle was found on the path. The path's largest rise is from the adsorbed complex to the products apart.", "values": [{"quantity": "barrier", "definition": "The energy of the saddle less that of the adsorbed complex. The path itself starts 0.40 eV above the latter, and no barrier between those two was calculated.", "eV": {"r²SCAN+rVV10": 0.71, "CCSD(T) on a cluster": 0.9, "HSE06-D3(BJ)": 0.81, "rev-vdW-DF2": 0.74, "RPBE": 0.93, "ωB97M-V on a cluster": 0.81}, "agreement": "The slab's 3 methods with dispersion span 0.10 eV, or 14% of r²SCAN+rVV10's value.", "zero_point_term_to_add_eV": {"r²SCAN+rVV10": -0.09}}, {"quantity": "saddle's energy from the gas", "definition": "The energy of the saddle less that of the reactants apart. It's negative where the saddle lies below the gas's level.", "eV": {"r²SCAN+rVV10": -0.14, "CCSD(T) on a cluster": 0.09, "HSE06-D3(BJ)": -0.02, "rev-vdW-DF2": -0.05, "RPBE": 0.79, "ωB97M-V on a cluster": 0.0}, "agreement": "The slab's 3 methods with dispersion agree on the sign, and span 0.12 eV, or 86% of r²SCAN+rVV10's value. RPBE, without dispersion, has the opposite sign to r²SCAN+rVV10. CCSD(T) on a cluster has the opposite sign to r²SCAN+rVV10.", "zero_point_term_to_add_eV": {"r²SCAN+rVV10": -0.04}}, {"quantity": "reverse barrier", "definition": "The energy of the saddle less that of the path's end.", "eV": {"r²SCAN+rVV10": 0.06, "CCSD(T) on a cluster": 0.22, "HSE06-D3(BJ)": 0.08, "rev-vdW-DF2": 0.05, "RPBE": 0.18, "ωB97M-V on a cluster": 0.12}, "agreement": "The slab's 3 methods with dispersion span 0.03 eV.", "zero_point_term_to_add_eV": {"r²SCAN+rVV10": 0.02}}, {"quantity": "largest rise", "definition": "Each method's own largest rise from one state to a later one, between the reactants and the products, among the states that it calculated. In r²SCAN+rVV10 it's from the adsorbed complex to the products apart.", "eV": {"r²SCAN+rVV10": 0.76, "CCSD(T) on a cluster": 0.9, "HSE06-D3(BJ)": 0.81, "rev-vdW-DF2": 0.76, "RPBE": 0.93, "ωB97M-V on a cluster": 0.81}, "agreement": "The slab's 3 methods with dispersion span 0.05 eV, or 7% of r²SCAN+rVV10's value.", "zero_point_term_to_add_eV": {"r²SCAN+rVV10": -0.17}}, {"quantity": "adsorption energy", "definition": "The energy of the adsorbed complex less that of the reactants apart. It's negative where the gas binds, before it reacts. Only places near the reacting sites were searched.", "eV": {"r²SCAN+rVV10": -0.85, "CCSD(T) on a cluster": -0.81, "HSE06-D3(BJ)": -0.83, "rev-vdW-DF2": -0.78, "RPBE": -0.14, "ωB97M-V on a cluster": -0.81}, "agreement": "The slab's 3 methods with dispersion agree on the sign, and span 0.07 eV, or 8% of r²SCAN+rVV10's value. RPBE, without dispersion, has the same sign as r²SCAN+rVV10.", "zero_point_term_to_add_eV": {"r²SCAN+rVV10": 0.05}}, {"quantity": "reaction energy", "definition": "The energy of the products apart less that of the reactants apart. It's negative where the step releases energy. The surface after was relaxed from this path's end, and may not be in its lowest form.", "eV": {"r²SCAN+rVV10": -0.09, "CCSD(T) on a cluster": -0.16, "HSE06-D3(BJ)": -0.01, "rev-vdW-DF2": -0.02, "RPBE": 0.25, "ωB97M-V on a cluster": -0.11}, "agreement": "The slab's 3 methods with dispersion agree on the sign, and span 0.08 eV. RPBE, without dispersion, has the opposite sign to r²SCAN+rVV10.", "zero_point_term_to_add_eV": {"r²SCAN+rVV10": -0.12}}, {"quantity": "reaction energy to the lowest product found", "definition": "The same equation's energy, to the lowest product of a separate search over sites and conformers, which a learned potential proposed and DFT relaxed. No path to that product was calculated. This case's series take this value. Its route or site, before it relaxed: at the grafted Si, with the acid's other oxygen binding. In it Si112 is bonded to O105, O121, Cl117 and Si114; O121 is bonded to C120 and Si112; O122 is bonded to C120.", "eV": {"r²SCAN+rVV10": -0.24, "HSE06-D3(BJ)": -0.14, "rev-vdW-DF2": -0.17, "RPBE": 0.22}, "agreement": "The slab's 3 methods with dispersion agree on the sign, and span 0.10 eV, or 42% of r²SCAN+rVV10's value. RPBE, without dispersion, has the opposite sign to r²SCAN+rVV10."}, {"quantity": "reaction energy before anything leaves", "definition": "The energy of the path's end less that of the reactants apart.", "eV": {"r²SCAN+rVV10": -0.2, "CCSD(T) on a cluster": -0.14, "HSE06-D3(BJ)": -0.1, "rev-vdW-DF2": -0.1, "RPBE": 0.62, "ωB97M-V on a cluster": -0.12}, "agreement": "The slab's 3 methods with dispersion agree on the sign, and span 0.10 eV, or 50% of r²SCAN+rVV10's value. RPBE, without dispersion, has the opposite sign to r²SCAN+rVV10.", "zero_point_term_to_add_eV": {"r²SCAN+rVV10": -0.06}}, {"quantity": "desorption energy of what leaves", "definition": "The energy of the products apart less that of the path's end. It includes the surface's relaxation afterwards, and no barrier to it was searched for.", "eV": {"r²SCAN+rVV10": 0.1, "CCSD(T) on a cluster": -0.02, "HSE06-D3(BJ)": 0.09, "rev-vdW-DF2": 0.08, "RPBE": -0.37, "ωB97M-V on a cluster": 0.02}, "agreement": "The slab's 3 methods with dispersion agree on the sign, and span 0.02 eV. RPBE, without dispersion, has the opposite sign to r²SCAN+rVV10.", "zero_point_term_to_add_eV": {"r²SCAN+rVV10": -0.06}}], "rate_constants": {"about": "log₁₀ of rates in s⁻¹ over one saddle at one site, by harmonic transition-state theory. Each takes its method's energies, and r²SCAN+rVV10's quantum vibrations of the atoms that the zero-point terms cover, with those under 50 cm⁻¹ raised to that. The spread is that of the methods with dispersion. It isn't the whole error, since tunnelling, other paths, anharmonic motion and the other atoms' entropy are left out. None is given where a barrier is too low for the theory, or from a molecule that the method binds by under 3kT. They haven't been checked against measurements, and aren't rates of growth or etching.", "tables": [{"of": "From the gas over the saddle. It's for a free site and an ideal gas at 1 Torr, and holds while adsorbed molecules mostly desorb again. None is given where they would mostly fill the site.", "rates": [{"celsius": 100, "log10_per_second": {"r²SCAN+rVV10": 1.7, "CCSD(T) on a cluster": -1.3, "HSE06-D3(BJ)": 0.1, "rev-vdW-DF2": 0.5, "RPBE": -10.8, "ωB97M-V on a cluster": -0.1}, "spread_in_decades": 3.0}, {"celsius": 200, "log10_per_second": {"r²SCAN+rVV10": 1.3, "CCSD(T) on a cluster": -1.1, "HSE06-D3(BJ)": 0.0, "rev-vdW-DF2": 0.3, "RPBE": -8.7, "ωB97M-V on a cluster": -0.2}, "spread_in_decades": 2.4}, {"celsius": 300, "log10_per_second": {"r²SCAN+rVV10": 1.0, "CCSD(T) on a cluster": -1.0, "HSE06-D3(BJ)": -0.1, "rev-vdW-DF2": 0.2, "RPBE": -7.2, "ωB97M-V on a cluster": -0.3}, "spread_in_decades": 2.0}, {"celsius": 400, "log10_per_second": {"r²SCAN+rVV10": 0.8, "CCSD(T) on a cluster": -0.9, "HSE06-D3(BJ)": -0.1, "rev-vdW-DF2": 0.1, "RPBE": -6.2, "ωB97M-V on a cluster": -0.2}, "spread_in_decades": 1.7}]}, {"of": "From the adsorbed complex over the saddle. The molecule can desorb instead, so this doesn't rank gases by how readily they react.", "rates": [{"celsius": 100, "log10_per_second": {"r²SCAN+rVV10": 3.3, "CCSD(T) on a cluster": 0.8, "HSE06-D3(BJ)": 2.0, "rev-vdW-DF2": 3.0, "RPBE": null, "ωB97M-V on a cluster": 1.9}, "spread_in_decades": 2.5}, {"celsius": 200, "log10_per_second": {"r²SCAN+rVV10": 5.1, "CCSD(T) on a cluster": 3.1, "HSE06-D3(BJ)": 4.0, "rev-vdW-DF2": 4.8, "RPBE": null, "ωB97M-V on a cluster": 4.0}, "spread_in_decades": 2.0}, {"celsius": 300, "log10_per_second": {"r²SCAN+rVV10": 6.2, "CCSD(T) on a cluster": 4.5, "HSE06-D3(BJ)": 5.3, "rev-vdW-DF2": 6.0, "RPBE": null, "ωB97M-V on a cluster": 5.3}, "spread_in_decades": 1.7}, {"celsius": 400, "log10_per_second": {"r²SCAN+rVV10": 7.0, "CCSD(T) on a cluster": 5.6, "HSE06-D3(BJ)": 6.3, "rev-vdW-DF2": 6.8, "RPBE": null, "ωB97M-V on a cluster": 6.2}, "spread_in_decades": 1.4}]}]}, "notes": ["HSE06-D3(BJ)'s exact exchange is on VASP's coarser grid (PRECFOCK = Fast). "], "states": {"about": "All of these are r²SCAN+rVV10's, unless a key names another method. An atom's number is its place in the cell, and a bonded neighbour is any atom within about 1.3 times the sum of the covalent radii, which at a saddle can be a mere contact. Energies count from the surface before the step, with any arriving gas far away. An imaginary wavenumber is from DFT's curvature along a direction that the optimiser's model gave, so its size is roughly a lower limit. Stiff vibrations are the harmonic ones above 1300 cm⁻¹, of the atoms around the reacting bonds alone. A slab's gap and edges are those of the whole thin slab at its k-points, surface states and underside included, so they aren't the material's own. Where a molecule has no bound empty level, its LUMO is a state of its box. The dipole is the whole cell's, and is positive where its positive end is on top. Bader's charges are from VASP's smooth valence density, in basins that critic2 found, and in tests lay up to 0.23 e from those of our DFT code (about 6% of Si's, and 10% of H's). ", "in_order": [{"state": "the surface before the step", "is": "a minimum", "lengths_Å": {"Si112–Cl117": 2.03}, "bonded_neighbours_Å": {"Si112": "O105 1.61, Cl117 2.03, Cl118 2.05, Si114 2.34", "Cl117": "Si112 2.03"}, "bader_charges_e": {"Si112": 2.3, "Cl117": -0.73}, "gap_eV": {"r²SCAN+rVV10": 6.01, "HSE06-D3(BJ)": 6.8}, "band_edges_from_the_vacuum_eV": {"r²SCAN+rVV10": {"highest_filled": -7.78, "lowest_empty": -1.76}, "HSE06-D3(BJ)": {"highest_filled": -8.32, "lowest_empty": -1.52}}, "dipole_e_Å": -0.11}, {"state": "the arriving gas", "is": "a molecule of C₂H₄O₂", "lengths_Å": {"O122–H126": 0.97}, "bonded_neighbours_Å": {"O121": "C120 1.20", "O122": "H126 0.97, C120 1.36", "H126": "O122 0.97"}, "bader_charges_e": {"O121": -1.21, "O122": -1.2, "H126": 0.65}, "homo_lumo_gap_eV": {"r²SCAN+rVV10": 6.02, "HSE06-D3(BJ)": 7.21}}, {"state": "the adsorbed complex", "is": "a minimum off the path, the lowest that was found with the gas whole, which may lie at another site", "energy_eV": -0.85, "lengths_Å": {"O122–H126": 0.98, "O121–H102": 1.71, "H126–O107": 2.0}, "bonded_neighbours_Å": {"H102": "O98 0.99", "O107": "H110 0.97, Si83 1.64", "O121": "C120 1.22", "O122": "H126 0.98, C120 1.33", "H126": "O122 0.98"}, "bader_charges_e": {"H102": 0.72, "O107": -1.49, "O121": -1.24, "O122": -1.23, "H126": 0.69, "sum over the atoms from the gas": 0.01}, "gap_eV": {"r²SCAN+rVV10": 5.77, "HSE06-D3(BJ)": 6.83}, "dipole_e_Å": -0.06}, {"state": "the path's start", "is": "a minimum", "energy_eV": -0.45, "lengths_Å": {"H126–Cl117": 2.8, "Si112–O121": 1.85, "O122–H126": 0.99, "Si112–Cl117": 2.14}}, {"state": "the saddle", "is": "a saddle", "energy_eV": -0.14, "lengths_Å": {"H126–Cl117": 1.64, "Si112–O121": 1.7, "O122–H126": 1.12, "Si112–Cl117": 2.85}, "angles_deg": {"O122–H126–Cl117": 168, "Si112–Cl117–H126": 74, "Cl117–Si112–O121": 81}, "bonded_neighbours_Å": {"Si112": "O105 1.61, O121 1.70, Cl118 2.10, Si114 2.35", "Cl117": "H126 1.64", "O121": "C120 1.31, Si112 1.70", "O122": "H126 1.12, C120 1.25", "H126": "O122 1.12, Cl117 1.64"}, "bader_charges_e": {"Si112": 2.25, "Cl117": -0.64, "O121": -1.38, "O122": -1.19, "H126": 0.6}, "gap_eV": {"r²SCAN+rVV10": 4.45, "HSE06-D3(BJ)": 5.47}, "dipole_e_Å": 0.25}, {"state": "the path's end", "is": "a minimum", "energy_eV": -0.2, "lengths_Å": {"H126–Cl117": 1.35, "Si112–O121": 1.64, "O122–H126": 1.57, "Si112–Cl117": 3.46}, "stiff_vibrations_per_cm": [1379, 1441, 1453, 1719, 2103, 3044, 3111, 3172], "bonded_neighbours_Å": {"Si112": "O105 1.61, O121 1.64, Cl118 2.07, Si114 2.35", "Cl117": "H126 1.35", "O121": "C120 1.36, Si112 1.64", "O122": "C120 1.21", "H126": "Cl117 1.35"}, "bader_charges_e": {"Si112": 2.43, "Cl117": -0.48, "O121": -1.4, "O122": -1.16, "H126": 0.45}, "gap_eV": {"r²SCAN+rVV10": 5.69, "HSE06-D3(BJ)": 6.83}, "dipole_e_Å": 0.19}, {"state": "the surface after the step", "is": "a minimum", "lengths_Å": {"Si112–O121": 1.67}, "stiff_vibrations_per_cm": [1380, 1444, 1458, 1748, 3044, 3117, 3168], "bonded_neighbours_Å": {"Si112": "O105 1.60, O121 1.67, Cl118 2.05, Si114 2.34", "O121": "C120 1.36, Si112 1.67", "O122": "C120 1.21"}, "bader_charges_e": {"Si112": 2.47, "O121": -1.37, "O122": -1.21}, "gap_eV": {"r²SCAN+rVV10": 5.59, "HSE06-D3(BJ)": 6.7}, "band_edges_from_the_vacuum_eV": {"r²SCAN+rVV10": {"highest_filled": -7.4, "lowest_empty": -1.81}, "HSE06-D3(BJ)": {"highest_filled": -8.16, "lowest_empty": -1.46}}, "dipole_e_Å": 0.19}, {"state": "the leaving gas", "is": "a molecule of HCl", "lengths_Å": {"H126–Cl117": 1.28}, "stiff_vibrations_per_cm": [2972], "bonded_neighbours_Å": {"Cl117": "H126 1.28", "H126": "Cl117 1.28"}, "bader_charges_e": {"Cl117": -0.3, "H126": 0.3}, "homo_lumo_gap_eV": {"r²SCAN+rVV10": 7.8, "HSE06-D3(BJ)": 8.31}}]}, "structures": {"about": "Positions in Å of the reacting groups and the atoms that hold them, with the vacuum along +z. The slab is periodic in its plane, so two bonded atoms may be printed a cell apart. The minima and saddles are r²SCAN+rVV10's.", "the path's start": "O105 4.88 11.50 14.17; Si112 4.94 11.79 15.78; Si114 7.05 12.84 16.18; Cl117 5.74 10.04 16.74; Cl118 3.95 13.65 16.23; C119 1.32 9.80 16.48; C120 2.65 10.01 15.87; O121 3.27 11.07 16.14; O122 3.07 9.04 15.14; H123 0.71 9.15 15.85; H124 0.83 10.75 16.66; H125 1.48 9.30 17.45; H126 4.00 9.08 14.77", "the saddle": "O105 4.89 11.67 14.24; Si112 5.09 12.32 15.70; Si114 7.28 12.73 16.42; Cl117 6.24 9.77 16.25; Cl118 4.31 14.26 15.60; C119 1.72 10.83 17.14; C120 3.11 10.65 16.69; O121 3.87 11.70 16.72; O122 3.51 9.53 16.31; H123 1.14 11.07 16.24; H124 1.64 11.65 17.85; H125 1.33 9.90 17.55; H126 4.62 9.53 16.18", "the path's end": "O105 4.92 11.75 14.31; Si112 5.10 12.53 15.70; Si114 7.33 12.79 16.38; Cl117 6.34 9.37 16.35; Cl118 4.37 14.46 15.50; C119 1.82 11.38 17.14; C120 3.18 10.88 16.78; O121 4.13 11.85 16.84; O122 3.45 9.74 16.52; H123 1.55 12.20 16.48; H124 1.85 11.78 18.16; H125 1.10 10.57 17.07; H126 4.99 9.47 16.42"}, "run_times": ["search for the lowest product with the learned potential PET-MAD and D3(BJ), 2 runs (120 to 126 atoms): 476 to 562 s each on 16 vCPUs (AMD EPYC, Intel Xeon).", "first guesses at the step's saddles with the learned potential PET-MAD and D3(BJ), 2 runs (120 to 126 atoms): 309 to 508 s each on 16 vCPUs (AMD EPYC).", "relaxations with a learned potential, and not DFT, 3 runs (118 to 126 atoms): 30 to 37 s each on one shared H100.", "checks of the proposed structures with the learned potential PET-MAD and D3(BJ), 3 runs (120 to 126 atoms): 36 to 2,704 s each on 8 vCPUs (AMD EPYC, Intel Xeon).", "search for the step's paths with the learned potential PET-MAD and D3(BJ) (126 atoms): 5,359 s on 16 vCPUs (AMD EPYC).", "searches for saddles and their ends with a learned potential, and not DFT, 3 runs (126 atoms): 45 to 162 s each on one shared H100.", "single points of a molecule or a capped cluster in HSE06-D3(BJ), ωB97M-V, r²SCAN+rVV10, in a triple-zeta basis, in PySCF, 7 runs (2 to 17 atoms): 9 to 148 s each on 8 vCPUs (AMD EPYC, Intel Xeon).", "CCSD(T) of a molecule or a capped cluster in a triple-zeta basis, with MP2 in a quadruple-zeta one, in PySCF, 3 runs (2 to 9 atoms): 9 to 56 s each on 8 vCPUs (AMD EPYC, Intel Xeon).", "CCSD(T) of a molecule or a capped cluster in a triple-zeta basis, with MP2 in a quadruple-zeta one, in PySCF, 4 runs (15 to 17 atoms): 224 to 835 s each on 16 vCPUs (AMD EPYC, Intel Xeon)."]}